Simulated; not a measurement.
{"formula": "C10H14O5", "space_group": "P-1", "property": "orbital make-up of the electronic states", "method": {"name": "r²SCAN+rVV10, with Löwdin's projections of the states", "program": "our DFT code", "known_error": "In our tests on 61 crystals, our DFT code and VASP agreed within 0.05 eV on a centre and 1 point on a share nine times in ten, but another choice of orbitals often changes a share by 10 to 60% of itself, and typically moves a centre by 0.1 eV, or by 0.3 for an early metal's d and 0.7 for a metal's p."}, "notes": ["Our DFT code projects the states on free atoms' orbitals, made orthogonal by Löwdin's method, and our own script averages over energy, so counts and shares are approximate.", "A shell's centre is the mean energy of the middle 80% of its filled states, over all its element's atoms, and its marks are the means around their 10% and 90% points. Its count includes its share of the bonds, so a formally empty shell has one too.", "What a shell has below the lowest energy that is counted, as in the 2s bands of N, O and F, is left out, so its count can be short.", "Energies are from the valence-band top, and states are counted down to −12 eV. A shell may have gaps between its marks, so its centre is a mean and needn't be a level. Weight in a distant band can pull a mark far out, and the centre too.", "The shares of the highest filled and the lowest empty state are means over any states that are degenerate with them. Those within 0.3 eV can differ, since a flatter band nearby can outweigh that state.", "The rest of the states lies in shells that aren't named, such as most elements' outer s, or in no orbital, as between the atoms.", "The remaining notes are on the crystal's structure and ground state.", "In a crystal of molecules, the gap in r²SCAN+rVV10 was typically 35 to 45% narrower than by G₀W₀ in our tests."], "values": {"filled_shells": {"C 2p": {"electrons_per_atom": 2.7, "centre_eV": -5.0, "lower_mark_eV": -8.6, "upper_mark_eV": -1.3}, "H 1s": {"electrons_per_atom": 0.7, "centre_eV": -5.23, "lower_mark_eV": -9.6, "upper_mark_eV": -1.9}, "O 2p": {"electrons_per_atom": 4.4, "centre_eV": -3.73, "lower_mark_eV": -7.5, "upper_mark_eV": -0.9}}, "shares_within_0.3_eV_of_the_valence_band_top_percent": {"O 2p": 47, "C 2p": 30, "H 1s": 21, "the rest": 2}, "shares_within_0.3_eV_of_the_conduction_band_bottom_percent": {"C 2p": 73, "O 2p": 20, "H 1s": 3, "the rest": 5}, "shares_of_the_highest_filled_state_percent": {"O 2p": 43, "C 2p": 34, "H 1s": 21, "the rest": 2}, "shares_of_the_lowest_empty_state_percent": {"C 2p": 74, "O 2p": 16, "H 1s": 5, "the rest": 5}}, "structure": {"cell": {"a": 6.71, "b": 6.859, "c": 12.233, "alpha": 72.54, "beta": 76.89, "gamma": 68.37}, "sites": [["C", "2i", 0.0297, 0.268, 0.3262], ["C", "2i", 0.0876, 0.2214, 0.6227], ["C", "2i", 0.1099, 0.7163, 0.8491], ["C", "2i", 0.1129, 0.7559, 0.323], ["C", "2i", 0.1509, 0.2298, 0.4967], ["C", "2i", 0.1625, 0.7, 0.7274], ["C", "2i", 0.2365, 0.6911, 0.0181], ["C", "2i", 0.2718, 0.1812, 0.6828], ["C", "2i", 0.3625, 0.6673, 0.6709], ["C", "2i", 0.3965, 0.1277, 0.857], ["H", "2i", 0.1027, 0.395, 0.2789], ["H", "2i", 0.1467, 0.7686, 0.2308], ["H", "2i", 0.1538, 0.1134, 0.3174], ["H", "2i", 0.1391, 0.8564, 0.0222], ["H", "2i", 0.1502, 0.5808, 0.0712], ["H", "2i", 0.2269, 0.356, 0.4569], ["H", "2i", 0.2443, 0.7304, 0.3687], ["H", "2i", 0.2729, 0.076, 0.4843], ["H", "2i", 0.3242, 0.1357, 0.9452], ["H", "2i", 0.3929, 0.6485, 0.046], ["H", "2i", 0.3956, 0.6618, 0.5808], ["H", "2i", 0.4737, 0.2515, 0.8176], ["H", "2i", 0.495, 0.6497, 0.7136], ["H", "2i", 0.5152, 0.9696, 0.8531], ["O", "2i", 0.0321, 0.7261, 0.5566], ["O", "2i", 0.0744, 0.2333, 0.1017], ["O", "2i", 0.2188, 0.1693, 0.7966], ["O", "2i", 0.2835, 0.6709, 0.9005], ["O", "2i", 0.4552, 0.1598, 0.6337]], "relaxed_in": "r²SCAN+rVV10", "starting_structure": "a measured one from the Crystallography Open Database"}, "ground_state": {"method": "r²SCAN+rVV10", "program": "our DFT code", "energy_above_hull_meV_per_atom": 246, "magnetic_order": "none"}, "notes_on_the_results": {"notes": ["The remaining notes are on the crystal's structure and ground state.", "Its volume ends 8% smaller than in the measured structure from which it began. The calculation leaves out thermal and zero-point expansion."]}, "run_times": {"this_property": ["Our DFT code, r²SCAN+rVV10 single point with density of states (58 atoms, 48 k-points, 405-point k-mesh for the density of states): 66 s on 16 vCPUs (AMD EPYC)."]}}